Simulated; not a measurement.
{"formula": "Ce4As3", "space_group": "I-43d", "property": "magnetic ground state among collinear orders", "method": {"name": "r²SCAN+rVV10", "program": "dft", "known_error": "On compounds of Ce, Yb and the actinides in our tests, it told rightly whether a magnet has a net moment or is an antiferromagnet in 29 of 41, and gave moments to 30 of 43 that have no magnetic order."}, "notes": ["The moments are spins alone, and a site's is that within a sphere whose radius is about 0.4 of its atom's shortest bond.", "The polarisation is averaged over about 0.1 eV.", "r²SCAN leaves the 4f electron of trivalent Ce at the Fermi level, which can make an insulator a metal. A partly filled 4f shell has several states in r²SCAN, and a calculation can end in one that is up to 0.1 eV per atom above the lowest.", "r²SCAN+rVV10 can give a metal moments that are too large, or that the real one lacks, and can choose the wrong order.", "The moment on Ce is the spin alone, without the orbital moment, which opposes the spin and is usually larger."], "caution": "Some of these results are doubtful; see the notes after them.", "values": {"magnetic_order": "ferromagnetic", "kind_of_order_is_decided_in_this_method": false, "net_moment_μB_per_formula_unit": 6.68, "magnetisation_T": 0.42, "site_moments_μB": {"Ce": 1.24, "As": -0.04}, "spin_polarisation_at_fermi_level_percent": 8, "list_of_orders": [{"order": "parallel spins", "energy_meV_per_magnetic_atom": 0}, {"order": "spins opposed in 1/3 of the Ce–Ce pairs at 3.51 Å and half at 3.93 Å", "energy_meV_per_magnetic_atom": 45}, {"order": "spins opposed in none of the Ce–Ce pairs at 3.51 Å and all at 3.93 Å", "energy_meV_per_magnetic_atom": 54}, {"order": "spins opposed in 2/3 of the Ce–Ce pairs at 3.51 Å and none at 3.93 Å", "energy_meV_per_magnetic_atom": 55}, {"order": "spins opposed in all of the Ce–Ce pairs at 3.51 Å and half at 3.93 Å", "energy_meV_per_magnetic_atom": 65}]}, "structure": {"cell": {"a": 9.064}, "sites": [["Ce", "16c", 0.0688, 0.0688, 0.0688], ["As", "12a", 0.375, 0, 0.25]], "relaxed_in": "r²SCAN+rVV10", "starting_structure": "a calculated one from the Materials Project"}, "ground_state": {"method": "r²SCAN+rVV10", "program": "dft", "energy_above_hull_meV_per_atom": 19}, "notes_on_the_results": {"notes": ["By their coarse meshes of k-points, the list's energies can be several meV off.", "The magnetic order is undecided, since the states that were compared may fill their orbitals differently. The values are for the one that ends lowest.", "No state is clearly lower than this one, of those found from seven collinear starts. The list's distances and energies, per Ce, are from rougher runs with fewer k-points, on the structure relaxed from parallel spins. The list leaves out further states, from +60 up.", "In our runs on such 4f spins, the parallel order and the best opposed one mostly lie within a few meV, so a difference this large probably comes from another filling of the 4f orbitals. So the order is in doubt."]}}